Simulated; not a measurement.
{"formula": "Ga2AlN3", "space_group": "Imm2", "property": "point defect", "of": {"defect": "Mg on Al's site"}, "method": {"name": "HSE06 supercell at one k-point, with the atoms held where r²SCAN left them after a search in PBEsol, and corrected for its size", "program": "VASP 6.6.1, with our DFT code for the band gap and the permittivities, and pydefect 0.10.1 for the correction", "known_error": "Only two deep acceptors' levels were checked, which were 0.06 and 0.13 eV deeper than measured; it binds localised holes less deeply than our study in r²SCAN, by up to 2 eV in the widest gaps."}, "notes": ["Charges from +1 to −1 were calculated, in a supercell of 72 atoms whose images lie 9.5 Å apart. There, at one mean-value k-point, away from Γ, VASP relaxed nine defect structures with PBEsol, and then, with r²SCAN, the best at each charge that the defect held. A relaxation stops, often at its first step in the second functional, once it is predicted to gain under 4 meV more in the first or 8 meV in the second, and that gain is counted. One that runs out of steps may have up to 50 meV left. The size correction (after Kumagai and Oba) uses a static permittivity of 9.2.", "Only the nearest neighbours are listed, so longer bonds may be left out.", "The remaining notes are on the crystal's structure and ground state.", "The gap in r²SCAN is typically 20 to 30% too narrow, by our tests."], "caution": "Some of these results are doubtful; see the notes after them.", "structure": {"cell": {"a": 3.151, "b": 9.453, "c": 4.451}, "sites": [["Ga", "4d", 0, 0.3341, 0], ["Al", "2a", 0, 0, 0.0011], ["N", "2b", 0, 0.5, 0.7377], ["N", "4d", 0, 0.1627, 0.7565]], "relaxed_in": "r²SCAN", "starting_structure": "a calculated one from the Alexandria database"}, "values": {"host_band_gap_eV": 3.77, "stable_charges": [0, -1], "further_charges_may_be_stable": true, "transition_levels": [{"charges": "0/-1", "above_valence_band_eV": 0.57, "below_conduction_band_eV": 3.2}]}, "ground_state": {"method": "r²SCAN", "program": "our DFT code", "energy_above_hull_meV_per_atom": 13, "magnetic_order": "none"}, "notes_on_the_results": {"notes": ["VASP then ran HSE06 on two of the defect's structures and on the perfect cell, with the atoms held. Those are the states that were stable in r²SCAN or might become so, and the hybrid hasn't tested any other charge. The valence-band top is the perfect cell's highest level, moved by r²SCAN's step from its k-point to the true top, and the gap of 3.8 eV is HSE06's by our DFT code.", "As the Fermi level rises through the gap, the defect's charge goes from 0 to −1. (0/−1) lies 0.57 eV above the valence-band top and 3.20 eV below the conduction-band bottom. No positive state was found to be stable in the gap (but no starting structure put a second hole into the first one's distortion).", "Counting from the valence-band top, the study from r²SCAN's energies, in the same gap, has (0/−1) at 0.79 eV. That study's energy at a charge of 0 isn't plain r²SCAN's, whose self-interaction tends to spread a carrier. The trapped hole's energy is taken from its orbital, as calculated in the same structure without that carrier.", "At a charge of −1, it has 4 N at 2.01 Å, where Al had 4 N at 1.89 Å. At a charge of 0, with one unpaired electron and 61% of the atoms' spin on two N, it has 4 N at 2.00 to 2.09 Å, where Al had 4 N at 1.89 Å.", "At a charge of 0 a carrier has a wide orbital, which in so small a cell gains up to 0.16 eV too much by exchange with itself, so it may be bound that much less. With self-interaction taken out, the study in r²SCAN traps a hole 0.79 eV from the valence-band top, at a charge of 0. Methods can differ by half an eV or more on such a carrier, even on one structure.", "HSE06 often makes so wide a gap too narrow, by a few tenths of an eV or, in the widest, by over 2 eV, so levels may lie further from one edge or both than is given, and one just inside the true gap may be missed."]}, "run_times": {"this_property": ["Our DFT code, r²SCAN single point (6 atoms, 135 k-points): 6 s on 4 vCPUs (Intel Xeon Platinum 8488C).", "Our DFT code, HSE06 single point (6 atoms, 135 k-points): 12 s on 16 vCPUs (AMD EPYC).", "Our DFT code, r²SCAN single point with band energies (6 atoms, 243 k-points, bands at 4 k-points): 9 s on 4 vCPUs (Intel Xeon Platinum 8175M).", "Our DFT code, r²SCAN DFPT Γ-point phonons, permittivity and Born charges with their ground state (6 atoms, 240 k-points, further k-points of its own for the field's response): 40 s on 4 vCPUs (Intel Xeon 6975P-C).", "pydefect, finite-size charge corrections, 15 runs: 2 to 3 s each on 4 vCPUs, summing to 35 s.", "Its runs, timed or not, include those on the perfect crystal, and the semilocal search for the defect's structures."]}}